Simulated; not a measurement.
{"formula": "Li2CoI4", "space_group": "I-42m", "property": "refractive index and optical absorption", "method": {"name": "r²SCAN+U+rVV10 by independent particles, moved to HSE06's gap, without excitons, local fields, phonons or spin–orbit coupling", "program": "dft", "known_error": "We have no test on magnets, and in our tests on 54 other crystals with direct gaps over 1.2 eV, it missed the refractive index measured below the gap by 3% on average."}, "notes": ["In a magnet one shift for all transitions is crude, and those within an ion's own shell, which colour many such crystals, are missing. If p, d or f levels of I form a band edge, spin–orbit coupling mixes them, which can brighten a weak or forbidden transition, though not one that parity forbids.", "Spin–orbit coupling, which is left out, narrows the band gap by an estimated 0.20 eV, and may move the onsets by as much.", "The onsets share the error of HSE06's gap. In our tests on 44 magnetic insulators of 3d metals, HSE06 missed the measured gap, mostly an edge of absorption, by 0.7 eV on average, and was usually too wide.", "The remaining notes are on the crystal's structure and ground state.", "In our tests on five chlorides and bromides, the gap in r²SCAN with a U was up to 1.5 eV too narrow.", "With spin–orbit coupling a gap in r²SCAN+U+rVV10 is usually too narrow, so it needn't be nearer the real one than the gap without.", "r²SCAN+U+rVV10 can choose the wrong magnetic order, or give one to a crystal that really has none."], "caution": "Some of these results are doubtful; see the notes after them.", "structure": {"cell": {"a": 6.324, "c": 11.989}, "sites": [["Li", "4d", 0, 0.5, 0.25], ["Co", "2a", 0, 0, 0], ["I", "8i", 0.2466, 0.2466, 0.1179]], "relaxed_in": "r²SCAN+U+rVV10 (U = 2.3 eV on Co)", "starting_structure": "a calculated one, made by putting other elements into a structure from the Materials Project or the Crystallography Open Database and relaxing it with the learned potential PET-OMat"}, "values": {"refractive_index_at_long_wavelengths": 1.9, "electronic_permittivity": 3.61, "refractive_index_at_589_nm": 1.96, "birefringence_at_long_wavelengths": 0.004, "birefringence_at_589_nm": 0.002, "abbe_number": 19, "onset_of_direct_absorption_at_1_per_μm_eV": 3.51, "onset_above_band_gap_eV": 0.12, "onset_of_direct_absorption_at_10_per_μm_eV": 3.69, "direct_absorption_at_589_nm_per_μm": 0, "efficiency_of_an_ideal_solar_cell_0.5_μm_thick_by_direct_absorption_percent": 1.2}, "ground_state": {"method": "r²SCAN+U+rVV10", "program": "dft", "energy_above_hull_meV_per_atom": 12, "magnetic_order": "antiferromagnetic"}, "notes_on_the_results": {"notes": ["Every transition is moved up by 0.83 eV, which makes the least direct gap 3.46 eV, as in HSE06. The band gap in HSE06 is 3.39 eV, and without phonons nothing is absorbed between the two.", "The transition across r²SCAN+U+rVV10's least direct gap is forbidden or nearly so: its Kane energy 2|p|²/m is under 0.01 eV. The first transition at that point whose mean Kane energy is 1 eV or more lies 3.03 eV higher.", "The polarisations' onsets lie close together: their spread, from where one reaches 1 per μm to where all do, is 0.03 eV.", "Up to 10 eV, the mean ε₂, smoothed by 0.1 eV, has peaks of 1.3 at 3.8 eV, 7.7 at 7.8 eV and 7.4 at 9.0 eV.", "The order of its spins splits polarisations that the given structure makes alike, so the spread of the onsets is unsure, and the birefringence may owe something to that order."]}, "run_times": {"this_property": ["HSE06 single point with band energies (14 atoms, 25 k-points, bands at 6 k-points, spin-polarised): 98 s on 16 vCPUs (Intel Xeon).", "r²SCAN+U+rVV10 single point with independent-particle optics (14 atoms, 108 k-points, 183 bands, k·p interpolation between the k-points, spin-polarised): 4.8 min on 16 vCPUs (Intel Xeon).", "r²SCAN+U+rVV10 single point with independent-particle optics (14 atoms, 108 k-points, 1 k-point for the optics, 44 empty bands, spin-polarised): 2.4 min on 16 vCPUs (Intel Xeon).", "Together these used 2.4 vCPU-hours."]}}